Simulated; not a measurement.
{"formula": "TmCu2Ge2", "space_group": "I4/mmm", "property": "Bader charges", "method": {"name": "r²SCAN, with Bader's analysis of the density", "program": "our DFT code", "known_error": "In our tests on ten compounds of lanthanides with 4f in the core, our DFT code's charge on the lanthanide was 0.03 to 0.08 e higher than VASP's, and no other element's differed by more."}, "notes": ["A Bader charge is not an oxidation state: in a salt it's usually smaller, and in an alloy it also counts how the atoms share the space.", "Our own script averages the atoms' charges, and gives any maximum of the density on a bond between two like atoms of a non-metal or metalloid to those atoms.", "Electrons between the atoms, as in an electride, count as an atom's unless the density has a maximum there.", "The remaining notes are on the crystal's structure and ground state.", "Tm is calculated as trivalent, with its 4f electrons held in the core, so their moment and levels are left out. Its PAW file is pslibrary's, regenerated with an added f projector that was set by agreement with VASP."], "caution": "The crystal's structure or ground state is in some doubt; see the notes after the results.", "values": {"mean_charges_e": {"Tm": 1.65, "Cu": -0.15, "Ge": -0.68}, "mean_basin_volumes_Å3": {"Tm": 15.7, "Cu": 13.8, "Ge": 19.1}}, "structure": {"cell": {"a": 3.984, "c": 10.262}, "sites": [["Tm", "2a", 0, 0, 0], ["Cu", "4d", 0, 0.5, 0.25], ["Ge", "4e", 0, 0, 0.382]], "relaxed_in": "r²SCAN", "starting_structure": "a calculated one from the Materials Project"}, "ground_state": {"method": "r²SCAN", "program": "our DFT code", "energy_above_hull_meV_per_atom": 0, "magnetic_order_without_4f_moments": "none"}, "notes_on_the_results": {"notes": ["The remaining notes are on the crystal's structure and ground state.", "Learned potentials relaxed some other structures of this formula and put them higher, and DFT didn't calculate them, so one may still be lower."]}, "run_times": {"this_property": ["Our DFT code, r²SCAN single point with Bader charges (5 atoms, 1,125 k-points): 16 s on 4 vCPUs (AMD EPYC)."]}}